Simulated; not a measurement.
{"material": "amorphous Hf₀.₈Ti₀.₂O₂ on GaN", "family": "amorphous insulators on GaN and silicon carbide", "design": {"channel": "GaN", "host": "Hf", "guest": "Ti", "share": 0.2, "nitrogen": 0}, "what": "one periodic stack of amorphous Hf₀.₈Ti₀.₂O₂ and GaN(0001), with two interfaces", "formula": "Ga120Hf28Ti7H18N120O79", "method": "Quenched from the melt with the learned potential PET-MAD, and partly relaxed in r²SCAN with the channel's inner planes held. The barriers use this stack's line-up, HSE06 edges for the channel, and dielectric-dependent PBE0 edges for the vibrating glass. The channel is two mirrored halves, whose backs are capped with hydrogen and face each other across a gap.", "check_against_measurements": {"summary": "Barriers for holes were compared with 18 photoemission values from three groups, mostly of simple oxides on GaN. A change of insulator within one group's values was 0.63 eV off, against 1.03 eV for predicting no change, but among the metal oxides alone it was hardly better than predicting no change. Barriers for electrons failed the same check (1.6 eV off, no better than no change), and oxynitrides, the interface's own dipole and the other properties are unchecked.", "properties": {"barrier for holes": {"bar": "missed, with an error in a change of 0.63 eV, where 0.5 was allowed and predicting no change gives 1.03", "least_change_taken_as_resolved": "0.65 eV"}}, "failed": {"barrier for electrons": "an error in a change of 1.63 eV, against a bar of 0.50 and 1.60 for predicting no change"}}, "known_limit": "Against 12 measured cases on GaN and SiC, ten of this method's conduction edges were within about 0.8 eV, as often high as low. MgO's was about 3 eV too low, and that of an oxide of Al and Ti 1.5 eV too high. So a change in the barrier for electrons between insulators was no better than predicting none.", "caveats": ["By our own rule, a cell is partly crystallised if its cations' strongest Bragg peak is over half a perfect crystal's. Glassy ones have 0.15 to 0.4 of it, and some lie between.", "The hybrid's gaps of these glasses can miss those of real films by about 2 eV either way. Silica's is 9.9 eV against a measured 8.9 (Afanas'ev and Stesmans, 2000), and MgO's barriers on GaN are 2.3 eV for holes and 0.1 for electrons, against a measured 1.2 and 2.8 (Supardan and colleagues, 2019)."], "against_photoemission": "This very pair wasn't compared. In the check's HfO₂ on GaN, the barrier for holes is 0.31 eV above the median of 2 series of measurements (whose values span 1.3 eV). This design may miss by another amount.", "quench_ps": 13.8, "partly_crystallised": false, "strongest_bragg_peak_of_the_cations": 0.233, "barriers_ev": {"electrons": 1.104, "holes": 1.337}, "r2scan_gap_at_one_k_point_ev": 2.429, "largest_force_left_ev_angstrom": 0.061, "structure_from_learned_potential": {"lattice_angstrom": [[9.567, 5.524, 0.0], [-9.567, 5.524, 0.0], [0.0, 0.0, 44.561]], "sites_fractional": [["Ga", 0.0014, 0.5039, 0.6293], ["Ga", 0.1668, 0.8324, 0.6286], ["Ga", 0.0048, 0.0033, 0.6287], ["Ga", 0.1751, 0.3432, 0.6304], ["Ga", 0.3364, 0.6732, 0.6266], ["Ga", 0.3365, 0.1697, 0.6298], ["Ga", 0.5035, 0.5049, 0.6292], ["Ga", 0.6682, 0.8367, 0.6299], ["Ga", 0.5018, 0.0046, 0.628], ["Ga", 0.6714, 0.3386, 0.6304], ["Ga", 0.8314, 0.6675, 0.6287], ["Ga", 0.842, 0.1739, 0.6321], ["N", 0.1658, 0.6674, 0.6138], ["N", 0.3323, 0.0008, 0.6149], ["N", 0.1701, 0.1721, 0.616], ["N", 0.3368, 0.5052, 0.6145], ["N", 0.5043, 0.84, 0.6137], ["N", 0.5046, 0.3369, 0.6154], ["N", 0.6682, 0.6715, 0.6147], ["N", 0.8386, 0.0064, 0.6167], ["N", 0.6745, 0.1718, 0.6163], ["N", 0.8346, 0.5027, 0.6151], ["N", 0.0006, 0.8362, 0.615], ["N", 0.0053, 0.3377, 0.6159], ["Ga", 0.1661, 0.6665, 0.5707], ["Ga", 0.333, 0.9999, 0.5712], ["Ga", 0.1674, 0.1677, 0.5717], ["Ga", 0.3335, 0.5001, 0.5711], ["Ga", 0.5009, 0.8344, 0.5707], ["Ga", 0.501, 0.3339, 0.5717], ["Ga", 0.6666, 0.6673, 0.5713], ["Ga", 0.8338, 0.0012, 0.572], ["Ga", 0.6685, 0.1678, 0.5719], ["Ga", 0.8333, 0.5, 0.5714], ["Ga", 0.0, 0.8336, 0.5712], ["Ga", 0.0007, 0.3336, 0.5719], ["N", 0.0, 0.5, 0.557], ["N", 0.1667, 0.8333, 0.557], ["N", 0.0, 0.0, 0.557], ["N", 0.1667, 0.3333, 0.557], ["N", 0.3333, 0.6667, 0.557], ["N", 0.3333, 0.1667, 0.557], ["N", 0.5, 0.5, 0.557], ["N", 0.6667, 0.8333, 0.557], ["N", 0.5, 0.0, 0.557], ["N", 0.6667, 0.3333, 0.557], ["N", 0.8333, 0.6667, 0.557], ["N", 0.8333, 0.1667, 0.557], ["Ga", 0.0, 0.5, 0.5131], ["Ga", 0.1667, 0.8333, 0.5131], ["Ga", 0.0, 0.0, 0.5131], ["Ga", 0.1667, 0.3333, 0.5131], ["Ga", 0.3333, 0.6667, 0.5131], ["Ga", 0.3333, 0.1667, 0.5131], ["Ga", 0.5, 0.5, 0.5131], ["Ga", 0.6667, 0.8333, 0.5131], ["Ga", 0.5, 0.0, 0.5131], ["Ga", 0.6667, 0.3333, 0.5131], ["Ga", 0.8333, 0.6667, 0.5131], ["Ga", 0.8333, 0.1667, 0.5131], ["N", 0.1667, 0.6667, 0.4987], ["N", 0.3333, 1.0, 0.4987], ["N", 0.1667, 0.1667, 0.4987], ["N", 0.3333, 0.5, 0.4987], ["N", 0.5, 0.8333, 0.4987], ["N", 0.5, 0.3333, 0.4987], ["N", 0.6667, 0.6667, 0.4987], ["N", 0.8333, 1.0, 0.4987], ["N", 0.6667, 0.1667, 0.4987], ["N", 0.8333, 0.5, 0.4987], ["N", 0.0, 0.8333, 0.4987], ["N", 1.0, 0.3333, 0.4987], ["Ga", 0.1667, 0.6667, 0.4548], ["Ga", 0.3333, 1.0, 0.4548], ["Ga", 0.1667, 0.1667, 0.4548], ["Ga", 0.3333, 0.5, 0.4548], ["Ga", 0.5, 0.8333, 0.4548], ["Ga", 0.5, 0.3333, 0.4548], ["Ga", 0.6667, 0.6667, 0.4548], ["Ga", 0.8333, 1.0, 0.4548], ["Ga", 0.6667, 0.1667, 0.4548], ["Ga", 0.8333, 0.5, 0.4548], ["Ga", 0.0, 0.8333, 0.4548], ["Ga", 1.0, 0.3333, 0.4548], ["N", 0.0, 0.5, 0.4404], ["N", 0.1667, 0.8333, 0.4404], ["N", 0.0, 0.0, 0.4404], ["N", 0.1667, 0.3333, 0.4404], ["N", 0.3333, 0.6667, 0.4404], ["N", 0.3333, 0.1667, 0.4404], ["N", 0.5, 0.5, 0.4404], ["N", 0.6667, 0.8333, 0.4404], ["N", 0.5, 0.0, 0.4404], ["N", 0.6667, 0.3333, 0.4404], ["N", 0.8333, 0.6667, 0.4404], ["N", 0.8333, 0.1667, 0.4404], ["Ga", 0.0, 0.5, 0.3965], ["Ga", 0.1667, 0.8333, 0.3965], ["Ga", 0.0, 0.0, 0.3965], ["Ga", 0.1667, 0.3333, 0.3965], ["Ga", 0.3333, 0.6667, 0.3965], ["Ga", 0.3333, 0.1667, 0.3965], ["Ga", 0.5, 0.5, 0.3965], ["Ga", 0.6667, 0.8333, 0.3965], ["Ga", 0.5, 0.0, 0.3965], ["Ga", 0.6667, 0.3333, 0.3965], ["Ga", 0.8333, 0.6667, 0.3965], ["Ga", 0.8333, 0.1667, 0.3965], ["N", 0.1667, 0.6667, 0.3821], ["N", 0.3333, 1.0, 0.3821], ["N", 0.1667, 0.1667, 0.3821], ["N", 0.3333, 0.5, 0.3821], ["N", 0.5, 0.8333, 0.3821], ["N", 0.5, 0.3333, 0.3821], ["N", 0.6667, 0.6667, 0.3821], ["N", 0.8333, 1.0, 0.3821], ["N", 0.6667, 0.1667, 0.3821], ["N", 0.8333, 0.5, 0.3821], ["N", 0.0, 0.8333, 0.3821], ["N", 1.0, 0.3333, 0.3821], ["H", 0.3333, 1.0, 0.3593], ["H", 0.1667, 0.1667, 0.3593], ["H", 0.3333, 0.5, 0.3593], ["H", 0.5, 0.8333, 0.3593], ["H", 0.6667, 0.6667, 0.3593], ["H", 0.6667, 0.1667, 0.3593], ["H", 0.8333, 0.5, 0.3593], ["H", 0.0, 0.8333, 0.3593], ["H", 1.0, 0.3333, 0.3593], ["Ga", 0.9996, 0.4949, 0.001], ["Ga", 0.1607, 0.8248, 0.0004], ["Ga", 0.9943, 0.9932, 0.0021], ["Ga", 0.1646, 0.3292, 0.9998], ["Ga", 0.3312, 0.6621, 0.9981], ["Ga", 0.3261, 0.1608, 0.0018], ["Ga", 0.495, 0.4952, 0.0003], ["Ga", 0.6661, 0.8305, 0.9998], ["Ga", 0.4989, 0.9955, 0.0006], ["Ga", 0.6606, 0.3278, 0.9998], ["Ga", 0.83, 0.6604, 0.0013], ["Ga", 0.8348, 0.163, 0.9993], ["N", 0.1678, 0.664, 0.0144], ["N", 0.33, 0.9931, 0.0143], ["N", 0.161, 0.1615, 0.0152], ["N", 0.3311, 0.4986, 0.0147], ["N", 0.4984, 0.8289, 0.0136], ["N", 0.4935, 0.3286, 0.0147], ["N", 0.6642, 0.663, 0.0142], ["N", 0.8289, 0.9946, 0.0153], ["N", 0.6665, 0.1628, 0.0137], ["N", 0.8289, 0.4929, 0.0144], ["N", 0.996, 0.8263, 0.0154], ["N", 0.9989, 0.3292, 0.0146], ["Ga", 0.1676, 0.6665, 0.0581], ["Ga", 0.333, 0.9988, 0.0583], ["Ga", 0.1661, 0.1667, 0.0586], ["Ga", 0.3331, 0.5003, 0.058], ["Ga", 0.4996, 0.8323, 0.0578], ["Ga", 0.4995, 0.3332, 0.0583], ["Ga", 0.6663, 0.6665, 0.0581], ["Ga", 0.8324, 0.9994, 0.0585], ["Ga", 0.6672, 0.1663, 0.0578], ["Ga", 0.8327, 0.4988, 0.0582], ["Ga", 0.9997, 0.8324, 0.0588], ["Ga", 0.0, 0.3326, 0.0581], ["N", 0.0, 0.5, 0.0726], ["N", 0.1667, 0.8333, 0.0726], ["N", 0.0, 0.0, 0.0726], ["N", 0.1667, 0.3333, 0.0726], ["N", 0.3333, 0.6667, 0.0726], ["N", 0.3333, 0.1667, 0.0726], ["N", 0.5, 0.5, 0.0726], ["N", 0.6667, 0.8333, 0.0726], ["N", 0.5, 0.0, 0.0726], ["N", 0.6667, 0.3333, 0.0726], ["N", 0.8333, 0.6667, 0.0726], ["N", 0.8333, 0.1667, 0.0726], ["Ga", 0.0, 0.5, 0.1166], ["Ga", 0.1667, 0.8333, 0.1166], ["Ga", 0.0, 0.0, 0.1166], ["Ga", 0.1667, 0.3333, 0.1166], ["Ga", 0.3333, 0.6667, 0.1166], ["Ga", 0.3333, 0.1667, 0.1166], ["Ga", 0.5, 0.5, 0.1166], ["Ga", 0.6667, 0.8333, 0.1166], ["Ga", 0.5, 0.0, 0.1166], ["Ga", 0.6667, 0.3333, 0.1166], ["Ga", 0.8333, 0.6667, 0.1166], ["Ga", 0.8333, 0.1667, 0.1166], ["N", 0.1667, 0.6667, 0.1309], ["N", 0.3333, 1.0, 0.1309], ["N", 0.1667, 0.1667, 0.1309], ["N", 0.3333, 0.5, 0.1309], ["N", 0.5, 0.8333, 0.1309], ["N", 0.5, 0.3333, 0.1309], ["N", 0.6667, 0.6667, 0.1309], ["N", 0.8333, 1.0, 0.1309], ["N", 0.6667, 0.1667, 0.1309], ["N", 0.8333, 0.5, 0.1309], ["N", 0.0, 0.8333, 0.1309], ["N", 1.0, 0.3333, 0.1309], ["Ga", 0.1667, 0.6667, 0.1749], ["Ga", 0.3333, 1.0, 0.1749], ["Ga", 0.1667, 0.1667, 0.1749], ["Ga", 0.3333, 0.5, 0.1749], ["Ga", 0.5, 0.8333, 0.1749], ["Ga", 0.5, 0.3333, 0.1749], ["Ga", 0.6667, 0.6667, 0.1749], ["Ga", 0.8333, 1.0, 0.1749], ["Ga", 0.6667, 0.1667, 0.1749], ["Ga", 0.8333, 0.5, 0.1749], ["Ga", 0.0, 0.8333, 0.1749], ["Ga", 1.0, 0.3333, 0.1749], ["N", 0.0, 0.5, 0.1892], ["N", 0.1667, 0.8333, 0.1892], ["N", 0.0, 0.0, 0.1892], ["N", 0.1667, 0.3333, 0.1892], ["N", 0.3333, 0.6667, 0.1892], ["N", 0.3333, 0.1667, 0.1892], ["N", 0.5, 0.5, 0.1892], ["N", 0.6667, 0.8333, 0.1892], ["N", 0.5, 0.0, 0.1892], ["N", 0.6667, 0.3333, 0.1892], ["N", 0.8333, 0.6667, 0.1892], ["N", 0.8333, 0.1667, 0.1892], ["Ga", 0.0, 0.5, 0.2331], ["Ga", 0.1667, 0.8333, 0.2331], ["Ga", 0.0, 0.0, 0.2331], ["Ga", 0.1667, 0.3333, 0.2331], ["Ga", 0.3333, 0.6667, 0.2331], ["Ga", 0.3333, 0.1667, 0.2331], ["Ga", 0.5, 0.5, 0.2331], ["Ga", 0.6667, 0.8333, 0.2331], ["Ga", 0.5, 0.0, 0.2331], ["Ga", 0.6667, 0.3333, 0.2331], ["Ga", 0.8333, 0.6667, 0.2331], ["Ga", 0.8333, 0.1667, 0.2331], ["N", 0.1667, 0.6667, 0.2475], ["N", 0.3333, 1.0, 0.2475], ["N", 0.1667, 0.1667, 0.2475], ["N", 0.3333, 0.5, 0.2475], ["N", 0.5, 0.8333, 0.2475], ["N", 0.5, 0.3333, 0.2475], ["N", 0.6667, 0.6667, 0.2475], ["N", 0.8333, 1.0, 0.2475], ["N", 0.6667, 0.1667, 0.2475], ["N", 0.8333, 0.5, 0.2475], ["N", 0.0, 0.8333, 0.2475], ["N", 1.0, 0.3333, 0.2475], ["H", 0.3333, 1.0, 0.2704], ["H", 0.1667, 0.1667, 0.2704], ["H", 0.3333, 0.5, 0.2704], ["H", 0.5, 0.8333, 0.2704], ["H", 0.6667, 0.6667, 0.2704], ["H", 0.6667, 0.1667, 0.2704], ["H", 0.8333, 0.5, 0.2704], ["H", 0.0, 0.8333, 0.2704], ["H", 1.0, 0.3333, 0.2704], ["O", 0.1197, 0.8098, 0.9585], ["O", 0.0259, 0.7746, 0.9023], ["Ti", 0.8932, 0.2713, 0.8243], ["Hf", 0.9766, 0.8096, 0.6923], ["O", 0.1563, 0.7901, 0.8478], ["O", 0.8345, 0.7563, 0.7317], ["Hf", 0.037, 0.1711, 0.6953], ["O", 0.3276, 0.8439, 0.7132], ["Hf", 0.7655, 0.8967, 0.8204], ["Hf", 0.5014, 0.8554, 0.6916], ["Hf", 0.9612, 0.6211, 0.9349], ["O", 0.7881, 0.2637, 0.863], ["Ti", 0.69, 0.5626, 0.7398], ["O", 0.3825, 0.0862, 0.7342], ["O", 0.0244, 0.2539, 0.804], ["O", 0.502, 0.6631, 0.9113], ["O", 0.8438, 0.571, 0.8472], ["O", 0.4718, 0.0326, 0.8442], ["O", 0.0986, 0.5158, 0.7933], ["O", 0.6138, 0.2972, 0.9602], ["O", 0.1307, 0.0093, 0.7496], ["Hf", 0.8769, 0.0291, 0.9299], ["O", 0.5677, 0.7583, 0.797], ["O", 0.3767, 0.2313, 0.7852], ["Hf", 0.1668, 0.6534, 0.6973], ["Hf", 0.5049, 0.1842, 0.6953], ["Hf", 0.2981, 0.9416, 0.8716], ["O", 0.689, 0.996, 0.9102], ["O", 0.5827, 0.201, 0.8973], ["O", 0.9792, 0.6549, 0.7904], ["O", 0.294, 0.7495, 0.7684], ["O", 0.652, 0.8522, 0.6699], ["O", 0.3008, 0.1186, 0.9606], ["Hf", 0.7107, 0.0742, 0.7506], ["Hf", 0.3224, 0.4765, 0.9311], ["Hf", 0.4296, 0.6748, 0.7578], ["O", 0.786, 0.4663, 0.7308], ["O", 0.683, 0.3301, 0.6727], ["O", 0.7896, 0.0787, 0.8371], ["Hf", 0.8488, 0.3493, 0.7014], ["O", 0.2806, 0.9409, 0.7947], ["Hf", 0.3713, 0.4474, 0.7032], ["O", 0.9898, 0.9745, 0.9609], ["O", 0.8614, 0.1464, 0.9597], ["O", 0.6908, 0.5423, 0.7799], ["O", 0.7132, 0.6976, 0.8377], ["O", 0.2043, 0.2638, 0.7257], ["O", 0.3541, 0.1706, 0.6703], ["Ti", 0.0045, 0.3768, 0.8885], ["O", 0.1914, 0.3458, 0.6725], ["O", 0.3327, 0.7039, 0.6669], ["O", 0.171, 0.474, 0.9045], ["Hf", 0.6622, 0.6546, 0.9328], ["O", 0.8128, 0.3392, 0.7998], ["O", 0.8708, 0.274, 0.7448], ["O", 0.5398, 0.5888, 0.7342], ["O", 0.0176, 0.0018, 0.6731], ["O", 0.0437, 0.4157, 0.8485], ["Ti", 0.1453, 0.9745, 0.9394], ["O", 0.0721, 0.0489, 0.9107], ["Hf", 0.925, 0.9332, 0.7565], ["O", 0.0126, 0.5168, 0.9608], ["O", 0.199, 0.3425, 0.96], ["O", 0.0402, 0.4954, 0.7252], ["O", 0.261, 0.1041, 0.8605], ["Ti", 0.4863, 0.6862, 0.8335], ["Hf", 0.0727, 0.1079, 0.8693], ["O", 0.493, 0.9865, 0.9576], ["O", 0.9981, 0.5026, 0.6709], ["O", 0.4334, 0.8919, 0.8937], ["O", 0.5023, 0.5139, 0.9588], ["Hf", 0.6377, 0.0467, 0.8709], ["Ti", 0.8144, 0.6398, 0.8096], ["O", 0.8277, 0.6712, 0.6699], ["O", 0.9619, 0.186, 0.8936], ["O", 0.6724, 0.8314, 0.9569], ["O", 0.5992, 0.8498, 0.8532], ["Hf", 0.481, 0.1421, 0.9364], ["O", 0.3095, 0.6584, 0.829], ["O", 0.3289, 0.4958, 0.7797], ["O", 0.2913, 0.0076, 0.9132], ["O", 0.3273, 0.6011, 0.7171], ["O", 0.3532, 0.6698, 0.9562], ["O", 0.5822, 0.09, 0.7799], ["O", 0.1931, 0.2844, 0.8475], ["O", 0.7216, 0.5595, 0.8999], ["Hf", 0.4573, 0.1187, 0.8049], ["O", 0.072, 0.7503, 0.7246], ["O", 0.4997, 0.0159, 0.6696], ["O", 0.556, 0.3212, 0.8443], ["O", 0.4178, 0.4998, 0.8392], ["O", 0.816, 0.6414, 0.9588], ["Hf", 0.7182, 0.3927, 0.8744], ["O", 0.8018, 0.8255, 0.9075], ["Ti", 0.3158, 0.2035, 0.7472], ["Hf", 0.5025, 0.8324, 0.9299], ["Hf", 0.2055, 0.4313, 0.8153], ["O", 0.8964, 0.0505, 0.726], ["O", 0.127, 0.796, 0.6694], ["Hf", 0.3884, 0.3266, 0.8607], ["O", 0.6599, 0.1527, 0.7142], ["O", 0.4716, 0.3369, 0.7226], ["O", 0.5748, 0.8725, 0.735], ["O", 0.4918, 0.509, 0.6695], ["O", 0.8838, 0.8258, 0.796], ["O", 0.9327, 0.9307, 0.8513], ["O", 0.9032, 0.4624, 0.9029], ["Hf", 0.8653, 0.7419, 0.8755], ["Hf", 0.1792, 0.7198, 0.8085], ["O", 0.8065, 0.9977, 0.7799], ["Hf", 0.2447, 0.8888, 0.7476], ["Hf", 0.9357, 0.4637, 0.7657], ["O", 0.8936, 0.2113, 0.675], ["O", 0.3796, 0.3646, 0.9027]]}, "structure_after_r2scan": {"lattice_angstrom": [[9.567, 5.524, 0.0], [-9.567, 5.524, 0.0], [0.0, 0.0, 44.561]], "sites_fractional": [["Ga", 0.0018, 0.5035, 0.6289], ["Ga", 0.1672, 0.8321, 0.6292], ["Ga", 0.004, 0.0013, 0.6288], ["Ga", 0.1734, 0.3414, 0.6303], ["Ga", 0.338, 0.6736, 0.6282], ["Ga", 0.3351, 0.1689, 0.6296], ["Ga", 0.5021, 0.5037, 0.6296], ["Ga", 0.6669, 0.8377, 0.6303], ["Ga", 0.4981, 0.0028, 0.6269], ["Ga", 0.6692, 0.3356, 0.6305], ["Ga", 0.8308, 0.6666, 0.6289], ["Ga", 0.84, 0.172, 0.6316], ["N", 0.1672, 0.6674, 0.6144], ["N", 0.3292, 0.0005, 0.6142], ["N", 0.1686, 0.1708, 0.6159], ["N", 0.3359, 0.5049, 0.6149], ["N", 0.503, 0.8388, 0.6137], ["N", 0.5041, 0.3362, 0.6155], ["N", 0.6675, 0.6715, 0.6153], ["N", 0.8384, 0.0054, 0.6165], ["N", 0.673, 0.1703, 0.6161], ["N", 0.8334, 0.5009, 0.6154], ["N", 0.0002, 0.8345, 0.6151], ["N", 0.0039, 0.3366, 0.6157], ["Ga", 0.1668, 0.6668, 0.5711], ["Ga", 0.3321, 0.9998, 0.571], ["Ga", 0.1672, 0.1675, 0.5717], ["Ga", 0.3335, 0.5005, 0.5714], ["Ga", 0.5004, 0.8337, 0.5708], ["Ga", 0.5009, 0.3339, 0.5717], ["Ga", 0.6665, 0.6675, 0.5716], ["Ga", 0.8337, 0.0009, 0.572], ["Ga", 0.6684, 0.1677, 0.5718], ["Ga", 0.8331, 0.4998, 0.5715], ["Ga", 0.0001, 0.8335, 0.5713], ["Ga", 0.0007, 0.3335, 0.5718], ["N", 0.0, 0.5, 0.557], ["N", 0.1667, 0.8333, 0.557], ["N", 0.0, 0.0, 0.557], ["N", 0.1667, 0.3333, 0.557], ["N", 0.3333, 0.6667, 0.557], ["N", 0.3333, 0.1667, 0.557], ["N", 0.5, 0.5, 0.557], ["N", 0.6667, 0.8333, 0.557], ["N", 0.5, 0.0, 0.557], ["N", 0.6667, 0.3333, 0.557], ["N", 0.8333, 0.6667, 0.557], ["N", 0.8333, 0.1667, 0.557], ["Ga", 0.0, 0.5, 0.5131], ["Ga", 0.1667, 0.8333, 0.5131], ["Ga", 0.0, 0.0, 0.5131], ["Ga", 0.1667, 0.3333, 0.5131], ["Ga", 0.3333, 0.6667, 0.5131], ["Ga", 0.3333, 0.1667, 0.5131], ["Ga", 0.5, 0.5, 0.5131], ["Ga", 0.6667, 0.8333, 0.5131], ["Ga", 0.5, 0.0, 0.5131], ["Ga", 0.6667, 0.3333, 0.5131], ["Ga", 0.8333, 0.6667, 0.5131], ["Ga", 0.8333, 0.1667, 0.5131], ["N", 0.1667, 0.6667, 0.4987], ["N", 0.3333, 1.0, 0.4987], ["N", 0.1667, 0.1667, 0.4987], ["N", 0.3333, 0.5, 0.4987], ["N", 0.5, 0.8333, 0.4987], ["N", 0.5, 0.3333, 0.4987], ["N", 0.6667, 0.6667, 0.4987], ["N", 0.8333, 1.0, 0.4987], ["N", 0.6667, 0.1667, 0.4987], ["N", 0.8333, 0.5, 0.4987], ["N", 0.0, 0.8333, 0.4987], ["N", 1.0, 0.3333, 0.4987], ["Ga", 0.1667, 0.6667, 0.4548], ["Ga", 0.3333, 1.0, 0.4548], ["Ga", 0.1667, 0.1667, 0.4548], ["Ga", 0.3333, 0.5, 0.4548], ["Ga", 0.5, 0.8333, 0.4548], ["Ga", 0.5, 0.3333, 0.4548], ["Ga", 0.6667, 0.6667, 0.4548], ["Ga", 0.8333, 1.0, 0.4548], ["Ga", 0.6667, 0.1667, 0.4548], ["Ga", 0.8333, 0.5, 0.4548], ["Ga", 0.0, 0.8333, 0.4548], ["Ga", 1.0, 0.3333, 0.4548], ["N", 0.0, 0.5, 0.4404], ["N", 0.1667, 0.8333, 0.4404], ["N", 0.0, 0.0, 0.4404], ["N", 0.1667, 0.3333, 0.4404], ["N", 0.3333, 0.6667, 0.4404], ["N", 0.3333, 0.1667, 0.4404], ["N", 0.5, 0.5, 0.4404], ["N", 0.6667, 0.8333, 0.4404], ["N", 0.5, 0.0, 0.4404], ["N", 0.6667, 0.3333, 0.4404], ["N", 0.8333, 0.6667, 0.4404], ["N", 0.8333, 0.1667, 0.4404], ["Ga", 0.0, 0.5, 0.3965], ["Ga", 0.1667, 0.8333, 0.3965], ["Ga", 0.0, 0.0, 0.3965], ["Ga", 0.1667, 0.3333, 0.3965], ["Ga", 0.3333, 0.6667, 0.3965], ["Ga", 0.3333, 0.1667, 0.3965], ["Ga", 0.5, 0.5, 0.3965], ["Ga", 0.6667, 0.8333, 0.3965], ["Ga", 0.5, 0.0, 0.3965], ["Ga", 0.6667, 0.3333, 0.3965], ["Ga", 0.8333, 0.6667, 0.3965], ["Ga", 0.8333, 0.1667, 0.3965], ["N", 0.1667, 0.6667, 0.3821], ["N", 0.3333, 1.0, 0.3821], ["N", 0.1667, 0.1667, 0.3821], ["N", 0.3333, 0.5, 0.3821], ["N", 0.5, 0.8333, 0.3821], ["N", 0.5, 0.3333, 0.3821], ["N", 0.6667, 0.6667, 0.3821], ["N", 0.8333, 1.0, 0.3821], ["N", 0.6667, 0.1667, 0.3821], ["N", 0.8333, 0.5, 0.3821], ["N", 0.0, 0.8333, 0.3821], ["N", 1.0, 0.3333, 0.3821], ["H", 0.3333, 1.0, 0.3593], ["H", 0.1667, 0.1667, 0.3593], ["H", 0.3333, 0.5, 0.3593], ["H", 0.5, 0.8333, 0.3593], ["H", 0.6667, 0.6667, 0.3593], ["H", 0.6667, 0.1667, 0.3593], ["H", 0.8333, 0.5, 0.3593], ["H", 0.0, 0.8333, 0.3593], ["H", 1.0, 0.3333, 0.3593], ["Ga", 0.0002, 0.4972, 0.0005], ["Ga", 0.162, 0.8273, 0.0], ["Ga", 0.9955, 0.9954, 0.0021], ["Ga", 0.1662, 0.3312, 0.9996], ["Ga", 0.3326, 0.6635, 0.9982], ["Ga", 0.3276, 0.1629, 0.0022], ["Ga", 0.4968, 0.4973, 0.0003], ["Ga", 0.6678, 0.8324, 0.9996], ["Ga", 0.5, 0.9971, 0.0006], ["Ga", 0.6618, 0.3296, 0.9998], ["Ga", 0.8315, 0.6622, 0.0013], ["Ga", 0.8357, 0.1647, 0.9989], ["N", 0.1689, 0.6659, 0.0141], ["N", 0.3311, 0.9947, 0.0143], ["N", 0.1622, 0.1634, 0.0152], ["N", 0.3325, 0.4999, 0.0146], ["N", 0.4999, 0.8305, 0.0136], ["N", 0.4952, 0.3307, 0.0148], ["N", 0.6658, 0.665, 0.0142], ["N", 0.8303, 0.9966, 0.0151], ["N", 0.6675, 0.1642, 0.0137], ["N", 0.83, 0.4947, 0.0144], ["N", 0.9976, 0.8285, 0.0153], ["N", 0.0, 0.3313, 0.0142], ["Ga", 0.1677, 0.6668, 0.0579], ["Ga", 0.333, 0.9988, 0.0583], ["Ga", 0.166, 0.167, 0.0586], ["Ga", 0.3331, 0.5003, 0.058], ["Ga", 0.4998, 0.8325, 0.0578], ["Ga", 0.4997, 0.3336, 0.0584], ["Ga", 0.6665, 0.6668, 0.0581], ["Ga", 0.8326, 0.9997, 0.0584], ["Ga", 0.6674, 0.1665, 0.0577], ["Ga", 0.8328, 0.4991, 0.0582], ["Ga", 0.9998, 0.8327, 0.0587], ["Ga", 0.0001, 0.3329, 0.0579], ["N", 0.0, 0.5, 0.0726], ["N", 0.1667, 0.8333, 0.0726], ["N", 0.0, 0.0, 0.0726], ["N", 0.1667, 0.3333, 0.0726], ["N", 0.3333, 0.6667, 0.0726], ["N", 0.3333, 0.1667, 0.0726], ["N", 0.5, 0.5, 0.0726], ["N", 0.6667, 0.8333, 0.0726], ["N", 0.5, 0.0, 0.0726], ["N", 0.6667, 0.3333, 0.0726], ["N", 0.8333, 0.6667, 0.0726], ["N", 0.8333, 0.1667, 0.0726], ["Ga", 0.0, 0.5, 0.1166], ["Ga", 0.1667, 0.8333, 0.1166], ["Ga", 0.0, 0.0, 0.1166], ["Ga", 0.1667, 0.3333, 0.1166], ["Ga", 0.3333, 0.6667, 0.1166], ["Ga", 0.3333, 0.1667, 0.1166], ["Ga", 0.5, 0.5, 0.1166], ["Ga", 0.6667, 0.8333, 0.1166], ["Ga", 0.5, 0.0, 0.1166], ["Ga", 0.6667, 0.3333, 0.1166], ["Ga", 0.8333, 0.6667, 0.1166], ["Ga", 0.8333, 0.1667, 0.1166], ["N", 0.1667, 0.6667, 0.1309], ["N", 0.3333, 1.0, 0.1309], ["N", 0.1667, 0.1667, 0.1309], ["N", 0.3333, 0.5, 0.1309], ["N", 0.5, 0.8333, 0.1309], ["N", 0.5, 0.3333, 0.1309], ["N", 0.6667, 0.6667, 0.1309], ["N", 0.8333, 1.0, 0.1309], ["N", 0.6667, 0.1667, 0.1309], ["N", 0.8333, 0.5, 0.1309], ["N", 0.0, 0.8333, 0.1309], ["N", 1.0, 0.3333, 0.1309], ["Ga", 0.1667, 0.6667, 0.1749], ["Ga", 0.3333, 1.0, 0.1749], ["Ga", 0.1667, 0.1667, 0.1749], ["Ga", 0.3333, 0.5, 0.1749], ["Ga", 0.5, 0.8333, 0.1749], ["Ga", 0.5, 0.3333, 0.1749], ["Ga", 0.6667, 0.6667, 0.1749], ["Ga", 0.8333, 1.0, 0.1749], ["Ga", 0.6667, 0.1667, 0.1749], ["Ga", 0.8333, 0.5, 0.1749], ["Ga", 0.0, 0.8333, 0.1749], ["Ga", 1.0, 0.3333, 0.1749], ["N", 0.0, 0.5, 0.1892], ["N", 0.1667, 0.8333, 0.1892], ["N", 0.0, 0.0, 0.1892], ["N", 0.1667, 0.3333, 0.1892], ["N", 0.3333, 0.6667, 0.1892], ["N", 0.3333, 0.1667, 0.1892], ["N", 0.5, 0.5, 0.1892], ["N", 0.6667, 0.8333, 0.1892], ["N", 0.5, 0.0, 0.1892], ["N", 0.6667, 0.3333, 0.1892], ["N", 0.8333, 0.6667, 0.1892], ["N", 0.8333, 0.1667, 0.1892], ["Ga", 0.0, 0.5, 0.2331], ["Ga", 0.1667, 0.8333, 0.2331], ["Ga", 0.0, 0.0, 0.2331], ["Ga", 0.1667, 0.3333, 0.2331], ["Ga", 0.3333, 0.6667, 0.2331], ["Ga", 0.3333, 0.1667, 0.2331], ["Ga", 0.5, 0.5, 0.2331], ["Ga", 0.6667, 0.8333, 0.2331], ["Ga", 0.5, 0.0, 0.2331], ["Ga", 0.6667, 0.3333, 0.2331], ["Ga", 0.8333, 0.6667, 0.2331], ["Ga", 0.8333, 0.1667, 0.2331], ["N", 0.1667, 0.6667, 0.2475], ["N", 0.3333, 1.0, 0.2475], ["N", 0.1667, 0.1667, 0.2475], ["N", 0.3333, 0.5, 0.2475], ["N", 0.5, 0.8333, 0.2475], ["N", 0.5, 0.3333, 0.2475], ["N", 0.6667, 0.6667, 0.2475], ["N", 0.8333, 1.0, 0.2475], ["N", 0.6667, 0.1667, 0.2475], ["N", 0.8333, 0.5, 0.2475], ["N", 0.0, 0.8333, 0.2475], ["N", 1.0, 0.3333, 0.2475], ["H", 0.3333, 1.0, 0.2704], ["H", 0.1667, 0.1667, 0.2704], ["H", 0.3333, 0.5, 0.2704], ["H", 0.5, 0.8333, 0.2704], ["H", 0.6667, 0.6667, 0.2704], ["H", 0.6667, 0.1667, 0.2704], ["H", 0.8333, 0.5, 0.2704], ["H", 0.0, 0.8333, 0.2704], ["H", 1.0, 0.3333, 0.2704], ["O", 0.1226, 0.8158, 0.9581], ["O", 0.0371, 0.7846, 0.9009], ["Ti", 0.8879, 0.2657, 0.8247], ["Hf", 0.9801, 0.8065, 0.6928], ["O", 0.1488, 0.7839, 0.8474], ["O", 0.8328, 0.7535, 0.7315], ["Hf", 0.0296, 0.1644, 0.695], ["O", 0.3298, 0.8336, 0.7151], ["Hf", 0.7583, 0.8928, 0.8209], ["Hf", 0.5169, 0.8848, 0.6936], ["Hf", 0.9638, 0.6285, 0.9342], ["O", 0.7853, 0.2628, 0.8629], ["Ti", 0.6888, 0.5626, 0.7396], ["O", 0.3679, 0.0743, 0.7326], ["O", 0.0197, 0.2428, 0.8057], ["O", 0.505, 0.6654, 0.9113], ["O", 0.8426, 0.5696, 0.8469], ["O", 0.4596, 0.0258, 0.8453], ["O", 0.0902, 0.5032, 0.7922], ["O", 0.6176, 0.3009, 0.9601], ["O", 0.1201, 0.9965, 0.7491], ["Hf", 0.8766, 0.0321, 0.9293], ["O", 0.5601, 0.7506, 0.7979], ["O", 0.3627, 0.217, 0.7853], ["Hf", 0.1743, 0.6468, 0.6981], ["Hf", 0.4947, 0.1766, 0.6951], ["Hf", 0.2852, 0.9329, 0.8731], ["O", 0.6871, 0.9945, 0.9095], ["O", 0.5854, 0.2017, 0.8978], ["O", 0.9705, 0.6445, 0.7898], ["O", 0.2884, 0.74, 0.7694], ["O", 0.6546, 0.8679, 0.6697], ["O", 0.3041, 0.1244, 0.9611], ["Hf", 0.6976, 0.0638, 0.7521], ["Hf", 0.326, 0.479, 0.9313], ["Hf", 0.4219, 0.6644, 0.7578], ["O", 0.7799, 0.4649, 0.7291], ["O", 0.6785, 0.3212, 0.6731], ["O", 0.7747, 0.0737, 0.8364], ["Hf", 0.8517, 0.3542, 0.6996], ["O", 0.2667, 0.9278, 0.7949], ["Hf", 0.3659, 0.437, 0.703], ["O", 0.9918, 0.9801, 0.9608], ["O", 0.8591, 0.1478, 0.9591], ["O", 0.6861, 0.5367, 0.7797], ["O", 0.7137, 0.6965, 0.8387], ["O", 0.1955, 0.2525, 0.7251], ["O", 0.3507, 0.1763, 0.6702], ["Ti", 0.0087, 0.3802, 0.8884], ["O", 0.185, 0.3403, 0.6723], ["O", 0.3421, 0.708, 0.6684], ["O", 0.1778, 0.4767, 0.9036], ["Hf", 0.6656, 0.6579, 0.9326], ["O", 0.8072, 0.3257, 0.7983], ["O", 0.8423, 0.2651, 0.7418], ["O", 0.534, 0.5797, 0.7337], ["O", 0.0149, 0.9974, 0.6731], ["O", 0.0406, 0.4152, 0.8481], ["Ti", 0.1484, 0.9832, 0.9395], ["O", 0.0744, 0.0551, 0.9105], ["Hf", 0.917, 0.9281, 0.7566], ["O", 0.0092, 0.5215, 0.9604], ["O", 0.1993, 0.3451, 0.9597], ["O", 0.034, 0.4834, 0.725], ["O", 0.2573, 0.1006, 0.8599], ["Ti", 0.4779, 0.6822, 0.8344], ["Hf", 0.0719, 0.1088, 0.8689], ["O", 0.4944, 0.9883, 0.9577], ["O", 0.0008, 0.5034, 0.6706], ["O", 0.4256, 0.8891, 0.8948], ["O", 0.5057, 0.5174, 0.9589], ["Hf", 0.6305, 0.0468, 0.871], ["Ti", 0.8086, 0.6358, 0.8095], ["O", 0.8321, 0.6704, 0.6701], ["O", 0.9606, 0.1876, 0.8928], ["O", 0.6747, 0.8339, 0.9568], ["O", 0.5924, 0.846, 0.8538], ["Hf", 0.4833, 0.1449, 0.9368], ["O", 0.2987, 0.6477, 0.8293], ["O", 0.326, 0.4864, 0.7803], ["O", 0.2945, 0.0182, 0.9134], ["O", 0.3097, 0.5778, 0.7187], ["O", 0.3546, 0.6702, 0.9564], ["O", 0.564, 0.0783, 0.7798], ["O", 0.1948, 0.2876, 0.8487], ["O", 0.7332, 0.565, 0.901], ["Hf", 0.4398, 0.1046, 0.8056], ["O", 0.0699, 0.7381, 0.7247], ["O", 0.4782, 0.0151, 0.6673], ["O", 0.5568, 0.3229, 0.8454], ["O", 0.4194, 0.4984, 0.8397], ["O", 0.8205, 0.6484, 0.9589], ["Hf", 0.7204, 0.3935, 0.8749], ["O", 0.8066, 0.8278, 0.9074], ["Ti", 0.3054, 0.1928, 0.747], ["Hf", 0.5031, 0.8333, 0.9299], ["Hf", 0.2019, 0.4252, 0.8155], ["O", 0.8929, 0.0492, 0.7264], ["O", 0.1326, 0.7987, 0.67], ["Hf", 0.3888, 0.3255, 0.8615], ["O", 0.6226, 0.0963, 0.7125], ["O", 0.4613, 0.3257, 0.723], ["O", 0.5734, 0.8595, 0.737], ["O", 0.4893, 0.505, 0.6698], ["O", 0.877, 0.8207, 0.796], ["O", 0.929, 0.9333, 0.8511], ["O", 0.9103, 0.4679, 0.9021], ["Hf", 0.8682, 0.7445, 0.8747], ["Hf", 0.1687, 0.708, 0.8087], ["O", 0.7986, 0.9924, 0.7803], ["Hf", 0.2385, 0.8784, 0.748], ["Hf", 0.9286, 0.4565, 0.7651], ["O", 0.8871, 0.2088, 0.6747], ["O", 0.3878, 0.3682, 0.9033]]}, "definitions": "The barrier for holes is the channel's valence edge less the insulator's, and that for electrons is the insulator's conduction edge less the channel's. By our own rule, the glass's valence edge passes over one filled level for every 20 anions, which in oxides usually puts it 0.2 to 0.7 eV under the highest, and with nitrogen can put it further. Its conduction edge passes over up to as many empty levels that are spread over fewer than ten atoms.", "run_times": ["r²SCAN and HSE06 on the channel's crystal (4 atoms): 11 s on 16 vCPUs (Intel Xeon).", "melt, quench and vibrations of the glass with PET-MAD, 6 runs (105 atoms): 1,038 to 2,885 s each on 4 vCPUs (AMD EPYC, Intel Xeon).", "r²SCAN relaxation of the glass in the DFT code, 6 runs (105 atoms): 262 to 854 s each on 16 vCPUs (AMD EPYC, Intel Xeon).", "levels of the glass in the DFT code, once with HSE06 and twice with dielectric-dependent PBE0, 6 runs (105 atoms): 416 to 771 s each on 16 vCPUs (AMD EPYC, Intel Xeon).", "melt and quench of the insulator on the channel with PET-MAD, 10 runs (282 atoms): 707 to 2,225 s each on 16 vCPUs (AMD EPYC, Intel Xeon).", "r²SCAN relaxation of the stack in the DFT code, 10 runs (372 atoms): 356 to 1,303 s each on 16 vCPUs (AMD EPYC, Intel Xeon)."]}